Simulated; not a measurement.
{"formula": "Y2Te3", "space_group": "R-3m", "property": "point defect", "of": {"defect": "F on Te's site", "site": ["Te", "6c", 0, 0, 0.2196]}, "method": {"name": "r²SCAN+rVV10 supercell at one k-point, searched from several starting structures in PBEsol, corrected for its size, and set against HSE06's band edges", "program": "VASP 6.6.1, with our DFT code for the band edges and the permittivity, and pydefect 0.10.1 for the correction"}, "notes": ["Charges from +1 to −1 were calculated, in a supercell of 50 atoms whose images lie 11.5 Å apart. There, at one mean-value k-point, away from Γ, VASP relaxed eleven defect structures with PBEsol, and then, with r²SCAN+rVV10, the best at each charge that the defect held. A relaxation stops, often at its first step in the second functional, once it is predicted to gain under 4 meV more in the first or 8 meV in the second, and that gain is counted. One that runs out of steps may have up to 50 meV left. The size correction (after Kumagai and Oba) uses a static permittivity of 7.7 to 17.2 by axis. Of two sites it is on the one that is lowest at a charge of +1, by 2.27 eV in PBEsol. Its other charges were started only there, and on another site its levels may differ.", "F₂ is taken as no richer than at 1000 K and 1 bar, and all else is at 0 K.", "Only the nearest neighbours are listed, so longer bonds may be left out.", "The remaining notes are on the crystal's structure and ground state.", "The gap in r²SCAN+rVV10 is typically 20 to 30% too narrow, by our tests.", "With spin–orbit coupling a gap in r²SCAN+rVV10 is usually too narrow, so it needn't be nearer the real one than the gap without."], "caution": "Some of these results are doubtful; see the notes after them.", "structure": {"cell": {"a": 4.365, "c": 31.413}, "sites": [["Y", "6c", 0, 0, 0.3969], ["Te", "3a", 0, 0, 0], ["Te", "6c", 0, 0, 0.2196]], "relaxed_in": "r²SCAN+rVV10", "starting_structure": "a calculated one from the Alexandria database"}, "values": {"host_band_gap_eV": 1.51, "stable_charges": [1, 0], "further_charges_may_be_stable": true, "transition_levels": [{"charges": "+1/0", "above_valence_band_eV": 1.48, "below_conduction_band_eV": 0.04, "kind": "shallow donor"}], "formation_energy_with_fermi_level_at_valence_band_top_eV": {"+1": 0.45, "0": 1.93}, "formation_energy_with_fermi_level_in_mid_gap_eV": 1.21, "growth_for_these_energies": {"favours_the_defect": "most", "chemical_potentials_from_elements_at_0_K_eV": {"F": -5.02, "Te": -0.62}, "in_equilibrium_with": ["solid YF₃ from the Materials Project", "solid Y₃Te₄ (structure by analogy)"]}}, "ground_state": {"method": "r²SCAN+rVV10", "program": "our DFT code", "energy_above_hull_meV_per_atom": 74, "magnetic_order": "none"}, "notes_on_the_results": {"notes": ["Aligned by the mean electrostatic potential, HSE06's valence-band top lies 0.20 eV below r²SCAN+rVV10's, and its conduction-band bottom 0.10 eV above r²SCAN+rVV10's, whose gap is 1.22 eV with the supercell's settings. These values leave out spin–orbit coupling, which narrows the ground state's gap by 0.21 eV. Unless it is said below, a deep level stays put while those edges move, so its depth changes by that edge's shift.", "The level (+1/0) is shallow: no deeper state of its electron was found by a search that began in PBEsol, and a hydrogen-like model with a calculated band mass of 0.46 free-electron masses binds it by roughly 0.036 eV.", "At a charge of +1, it has 3 Y at 2.43 Å, where Te had 3 Y at 2.97 Å, and lies 1.2 Å off the site.", "At a charge of −1 the extra electrons spread widely from each of the search's usual starting structures that settled in PBEsol, whose conduction band lies too low. So four distorted starting structures were relaxed again at a k-point where that band lies 0.17 eV higher. None gave a settled structure with those electrons localised in the gap. A DX centre isn't ruled out.", "The remaining notes are on the crystal's structure and ground state.", "The crystal lies 74 meV per atom above another structure of this formula, one from the Materials Project in space group Fddd."], "on_the_method": {"known_error": "Twenty donors' levels were 0.15 eV from measured ones on average, but the seven deeper than 0.1 eV were 0.4 off and the worst 1.4; formation energies were 0.5 eV off for Schottky and Frenkel pairs, nearly all in halides, and a like calculation of neutral oxygen vacancies was 0.8 eV off."}}, "run_times": {"this_property": ["Our DFT code, r²SCAN single point, 2 runs (5 atoms): 5 s (64 k-points) and 9 s (338 k-points) on 4 vCPUs (Intel Xeon).", "Our DFT code, r²SCAN single point with band energies, 4 runs (5 atoms): from 7 s (64 k-points, bands at 19 k-points) to 9 s (64 k-points, bands at 49 k-points) on 4 vCPUs (Intel Xeon), summing to 31 s.", "Our DFT code, HSE06 single point with band energies (5 atoms, 100 k-points, bands at 4 k-points): 80 s on 16 vCPUs (Intel Xeon).", "Our DFT code, r²SCAN DFPT Γ-point phonons, permittivity and Born charges with their ground state (5 atoms, 100 k-points, 500-point k-mesh for the density and further k-points of its own for the field's response): 71 s on 16 vCPUs (Intel Xeon).", "pydefect, finite-size charge corrections, 10 runs: 1 to 4 s each on 4 vCPUs (AMD EPYC), summing to 25 s.", "Its runs, timed or not, include those on the perfect crystal, and any on an element, but not those behind its hull of competing phases."]}}